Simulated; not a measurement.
{"formula": "Cu2AuInS4", "space_group": "I-42m", "property": "phonon spectrum", "method": {"name": "harmonic phonons by finite displacements in r²SCAN", "program": "The DFT code for the forces and phonopy 4.13 for the dynamical matrices, with our own scripts for the force constants, their interpolation and the sums", "known_error": "In our tests on crystals that r²SCAN makes metals without moments, the entropy at 298 K was typically 2% from the measured one and at worst 13% too low (13 crystals), the highest optical frequency at Γ, without any longitudinal shift, typically 4% and at worst 14% (14), and the zone's boundary wasn't tested. Those tests had phonopy's usual interpolation, and not this one, which hasn't been tested against measurement. It's least sure for the softest sound waves, which it can make too stiff or too soft, and so for the displacements, above all in layers, chains or molecules."}, "notes": ["The force constants are from frozen waves at 4 distinct wavevectors, on a superlattice that is at least 10 Å across. The softest waves were calculated again with more k-points.", "The electrons are smeared by 0.15 eV, which weakens any anomaly that comes from the Fermi surface.", "The sums over the modes are given whether or not the crystal survives to each temperature, and leave out anharmonicity, thermal expansion and the electrons' part.", "The k-points can move a metal's low modes far: in our tests a denser mesh raised one by half in one metal, and made a large imaginary one real in another.", "An instability that the Fermi surface causes between the calculated wavevectors could be missed, as could a weak one to a uniform strain.", "The Debye temperature is that of a Debye spectrum with the same mean frequency, and can lie far from the usual one, which rests on the sound waves.", "Wavevectors q are in the reciprocal axes of the conventional cell.", "The values leave out spin–orbit coupling."], "values": {"has_imaginary_modes": false, "highest_frequency_cm-1": 325, "optical_frequencies_at_gamma_cm-1": [40, 40, 69, 87, 87, 91, 153, 153, 157, 245, 245, 247, 286, 286, 286, 288, 290, 306, 306, 307, 325], "frequencies_at_zone_boundary_cm-1": {"q = (0, 0, 1)": [18, 18, 52, 66, 66, 70, 70, 84, 103, 130, 159, 159, 244, 244, 267, 267, 270, 273, 285, 293, 300, 300, 300, 312], "q = (1/2, 1/2, 0)": [19, 31, 46, 56, 57, 69, 77, 79, 123, 131, 150, 163, 244, 246, 267, 271, 274, 277, 278, 290, 297, 313, 314, 315], "q = (1/2, 0, 1/2)": [22, 31, 47, 52, 72, 76, 91, 94, 124, 129, 146, 150, 252, 253, 258, 268, 277, 277, 283, 287, 291, 301, 310, 312]}, "dispersion_cm-1": {"(ζ, 0, 0)": {"ζ = 0": [0, 0, 0, 40, 40, 69, 87, 87, 91, 153, 153, 157, 245, 245, 247, 286, 286, 286, 288, 290, 306, 306, 307, 325], "ζ = 1/4*": [23, 32, 34, 54, 61, 65, 85, 89, 96, 148, 151, 154, 244, 249, 250, 276, 280, 284, 287, 291, 304, 306, 308, 318], "ζ = 1/2*": [29, 29, 47, 60, 70, 72, 91, 93, 120, 133, 144, 151, 251, 254, 257, 268, 276, 278, 283, 290, 301, 301, 305, 307], "ζ = 3/4*": [23, 26, 49, 66, 66, 73, 79, 87, 113, 133, 152, 156, 247, 251, 263, 264, 275, 283, 284, 290, 293, 298, 305, 306], "ζ = 1": [18, 18, 52, 66, 66, 70, 70, 84, 103, 130, 159, 159, 244, 244, 267, 267, 270, 273, 285, 293, 300, 300, 300, 312]}, "(ζ, ζ, 0)": {"ζ = 0": [0, 0, 0, 40, 40, 69, 87, 87, 91, 153, 153, 157, 245, 245, 247, 286, 286, 286, 288, 290, 306, 306, 307, 325], "ζ = 1/8*": [13, 21, 35, 39, 56, 67, 83, 90, 94, 148, 153, 156, 244, 245, 250, 279, 282, 287, 289, 289, 303, 307, 309, 322], "ζ = 1/4*": [25, 29, 40, 48, 63, 77, 81, 93, 104, 137, 149, 158, 244, 247, 259, 273, 275, 282, 287, 289, 299, 310, 310, 316], "ζ = 3/8*": [25, 30, 47, 49, 69, 69, 78, 83, 120, 131, 148, 161, 245, 247, 265, 270, 276, 277, 281, 289, 296, 313, 313, 315], "ζ = 1/2": [19, 31, 46, 56, 57, 69, 77, 79, 123, 131, 150, 163, 244, 246, 267, 271, 274, 277, 278, 290, 297, 313, 314, 315]}, "(0, 0, ζ)": {"ζ = 0": [0, 0, 0, 40, 40, 69, 87, 87, 91, 153, 153, 157, 245, 245, 247, 286, 286, 286, 288, 290, 306, 306, 307, 325], "ζ = 1/4*": [15, 15, 31, 41, 41, 68, 85, 85, 90, 154, 154, 155, 244, 244, 249, 284, 284, 286, 288, 291, 304, 305, 305, 324], "ζ = 1/2*": [21, 21, 48, 48, 53, 70, 81, 81, 88, 148, 156, 156, 243, 243, 254, 278, 278, 286, 289, 292, 298, 303, 303, 320], "ζ = 3/4*": [20, 20, 53, 59, 59, 76, 76, 85, 90, 138, 158, 158, 243, 243, 261, 271, 271, 283, 285, 293, 298, 301, 301, 315], "ζ = 1": [18, 18, 52, 66, 66, 70, 70, 84, 103, 130, 159, 159, 244, 244, 267, 267, 270, 273, 285, 293, 300, 300, 300, 312]}}, "density_of_states": {"bin_width_cm-1": 20, "percent_of_modes": [1, 8, 7, 11, 7, 2, 5, 9, 0, 0, 0, 0, 10, 13, 14, 13, 0]}, "mean_frequency_cm-1": 183, "mean_frequency_by_element_cm-1": {"Cu": 136, "Au": 52, "In": 117, "S": 256}, "debye_temperature_of_the_mean_frequency_K": 351, "widest_gap_cm-1": 80, "branch_groups": [{"branches": 12, "range_cm-1": [0, 163], "kinetic_energy_percent": {"Cu": 42, "Au": 24, "In": 21, "S": 13}}, {"branches": 12, "range_cm-1": [243, 325], "kinetic_energy_percent": {"S": 87}}], "zero_point_energy_meV_per_atom": 34.0, "vibrational_free_energy_meV_per_atom": {"50 K": 33, "100 K": 27, "200 K": 6, "298 K": -26, "600 K": -165, "1000 K": -409}, "vibrational_entropy_J_per_K_mol_atoms": {"50 K": 6.4, "100 K": 14.1, "200 K": 26.6, "298 K": 35.4, "600 K": 52.1, "1000 K": 64.6}, "isochoric_heat_capacity_J_per_K_mol_atoms": {"50 K": 8.1, "100 K": 14.5, "200 K": 21.0, "298 K": 23.0, "600 K": 24.4, "1000 K": 24.8}, "isochoric_specific_heat_at_298_K_J_per_g_K": 0.324, "mean_on_site_force_constant_N_per_m": {"Cu": 88, "Au": 61, "In": 137, "S": 134}, "rms_displacement_along_one_axis_at_298_K_Å": {"Cu": 0.128, "Au": 0.191, "In": 0.12, "S": 0.118}, "rms_displacement_along_one_axis_at_0_K_Å": {"Cu": 0.051, "Au": 0.05, "In": 0.043, "S": 0.052}, "rms_displacement_by_axis_at_298_K_Å": {"Cu": {"c": 0.138, "perpendicular to c": 0.123}, "Au": {"c": 0.122, "perpendicular to c": 0.217}, "In": {"c": 0.114, "perpendicular to c": 0.122}, "S": {"c": 0.118, "perpendicular to c": 0.117}}}, "structure": {"cell": {"a": 5.425, "c": 11.074}, "sites": [["Cu", "4d", 0, 0.5, 0.25], ["Au", "2a", 0, 0, 0], ["In", "2b", 0, 0, 0.5], ["S", "8i", 0.2464, 0.2464, 0.1402]], "relaxed_in": "r²SCAN", "starting_structure": "a calculated one from the Alexandria database"}, "ground_state": {"method": "r²SCAN", "program": "dft", "energy_above_hull_meV_per_atom": 94, "magnetic_order": "none"}, "notes_on_the_results": {"notes": ["For the interpolation, each force constant is shared among its pair's periodic images, with weights that fall as the seventh power of their distance, and the shares are then adjusted to meet Born and Huang's conditions of rotational invariance and zero stress. That leaves the modes at the superlattice's own wavevectors as they were calculated.", "The zone's boundary is listed only where a wave doubles the cell. The softest mode there has 87% of its kinetic energy on Au, and moves the atoms mostly perpendicular to c. Au moves furthest.", "The dispersion's lines are in the reciprocal axes of the conventional cell, and run from Γ up to the wave that doubles the primitive cell. A point with * is interpolated, which is least sure for the lowest branches, and can make a real mode imaginary, or an imaginary one real."]}, "run_times": {"this_property": ["r²SCAN single point (8 atoms, 600 k-points): 44 s on 4 vCPUs (Intel Xeon).", "r²SCAN single point, 59 runs: from 14 s (8 atoms, 600 k-points) to 3.2 min (16 atoms, 800 k-points) on 16 vCPUs, summing to 73 min.", "phonopy, phonon spectrum and thermal properties from given force constants (8 atoms): 2 s on 4 vCPUs (AMD EPYC).", "phonopy, phonon spectrum and thermal properties from given force constants (8 atoms): 1 s on 1 vCPU (Intel Xeon).", "phonopy, phonon density of states from given force constants (8 atoms): 1 s on 1 vCPU (Intel Xeon).", "phonopy, phonon dispersion from given force constants (8 atoms): 1 s on 1 vCPU (Intel Xeon).", "Together these used 20 vCPU-hours."]}}